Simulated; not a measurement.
{"formula": "Ta2VPd8", "space_group": "C2/m", "property": "magnetic ground state among collinear orders", "method": {"name": "r²SCAN", "program": "dft", "known_error": "On metals of V to Ni other than oxides and halides in our tests, it told rightly whether a magnet has a net moment or is an antiferromagnet in 82 of 96, made strong magnets' net moments 14% too large on average, and gave moments to 13 of 22 that have no magnetic order. Its competing phases and elements may have used any of our builds. Put on one zero, their energies agreed within 0.13 meV per atom in nine of ten, but about one magnetic run in fifty ended in another state."}, "notes": ["The moments are spins alone, and a site's is that within a sphere whose radius is about 0.4 of its atom's shortest bond.", "A label such as Pd1 counts that element's sites, in the structure's order.", "The values with spin–orbit coupling rest on a further run, with no atom moved and the spins started along c. All the others leave it out.", "Plain r²SCAN's moments in the antiferromagnetic metals that we tested were about right where the measured ones are large, but 1 to 2 μB too high where those are about 2 μB or less. Plain r²SCAN also gives moments, small or large, to many metals that have no magnetic order."], "caution": "Some of these results are doubtful; see the notes after them.", "values": {"magnetic_order": "antiferromagnetic", "kind_of_order_is_decided_in_this_method": true, "net_moment_μB_per_formula_unit": 0.0, "site_moments_μB": {"Ta": [0.05, -0.05], "V": [1.98, -1.98], "Pd1": [0.05, -0.05]}, "with_spin_orbit": {"sizes_of_spin_moments_μB": {"V": 1.97}}, "without_it_on_the_same_k_points": {"sizes_of_spin_moments_μB": {"V": 1.97}}, "list_of_orders": [{"order": "the ground state's order (spins opposed in all of the V–V pairs at 3.97 Å, all at 6.41 Å and half at 7.27 Å)", "energy_meV_per_magnetic_atom": -46}, {"order": "spins opposed in all of the V–V pairs at 3.97 Å, none at 6.41 Å and half at 7.27 Å", "energy_meV_per_magnetic_atom": -28}, {"order": "spins opposed in none of the V–V pairs at 3.97 Å, all at 6.41 Å and none at 7.27 Å", "energy_meV_per_magnetic_atom": -18.6}, {"order": "parallel spins", "energy_meV_per_magnetic_atom": 0}]}, "structure": {"cell": {"a": 13.981, "b": 3.976, "c": 6.404, "beta": 108.61}, "sites": [["Ta", "4i", 0.2806, 0, 0.3407], ["V", "2a", 0, 0, 0], ["Pd", "4i", 0.0988, 0, 0.4467], ["Pd", "4i", 0.1786, 0, 0.9107], ["Pd", "4i", 0.3556, 0, 0.8029], ["Pd", "4i", 0.4576, 0, 0.2673]], "relaxed_in": "r²SCAN", "starting_structure": "a calculated one from the Alexandria database"}, "ground_state": {"method": "r²SCAN", "program": "dft", "energy_above_hull_meV_per_atom": 83}, "notes_on_the_results": {"notes": ["By their coarse meshes of k-points, the list's energies can be several meV off.", "Spins are opposed in all of the V–V pairs at 3.98 Å. The spins form alternating (1 1 −1) layers, 3.4 Å apart.", "This is the lowest state found from seven collinear starts. The list's distances and energies, per V, are from rougher runs with fewer k-points, on the structure relaxed from parallel spins. With the two compared states relaxed and with the full k-points, this state lies 43 meV per V below parallel spins. The list leaves out further states, from +1.8 up."]}}